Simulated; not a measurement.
{"material": "Pm-3m TbMg(110) on Pnma GeSe(001)", "family": "metals on semiconductors and insulators", "design": {"substrate": "GeSe", "film": "TbMg", "fit": 1}, "method": "One abrupt interface between two stoichiometric slabs in vacuum, at 0 K, with the film strained to the substrate. Indices are on the axes of each space group's standard setting. Each crystal was relaxed beforehand in r²SCAN+rVV10 in VASP. The learned potential PET-MAD ranked its faces and endings, and with D3 chose the arrangement, and but for magnetic metals and some other magnets set the film's thinning and inner displacements and each slab's far face, which DFT holds as they are. r²SCAN+rVV10 in our DFT code (PAW, 480 eV, dipole correction) relaxed up to 6 Å on each side of the interface, and the same atoms of each slab alone, for up to three pairs of endings. The values are those of the pair with the highest work of separation less the cost of its two cuts, which is the potential's less what the bare slabs gain in DFT. Band edges are those of the unstrained bulk crystals in HSE06, plus any spin–orbit shift from r²SCAN in VASP, lined up by the atoms' potentials in each slab's middle, and followed to the interface along any field there.", "check_against_measurements": {"summary": "The barriers were compared with published measurements on 249 pairs, whatever face was measured and with a pair's two barriers related by its measured gap, and were 0.45 eV off for electrons and 0.53 for holes (root mean square), with the largest misses on wide gaps. Their differences between two substrates under one metal beat predicting none, though for electrons only narrowly without the gaps of over 5 eV, but those between two metals on one substrate didn't: they were 0.44 eV off against 0.38, though 70% of those measured at 0.2 eV or more had the right sign. The works were compared with those of 62 pairs, mostly from liquid drops on ceramics or glass and then raised by 28% (the median by which the solid metals' calculated surface energies exceed their liquids' measured surface tensions), and were 0.76 J/m² too high on average, most of all on nitrides, SiC and diamond, and their differences were worse than predicting none (1.04 against 0.54 J/m²). The dipole is unchecked. Where two metals' barriers were calculated to differ by 0.65 eV or more, the measured difference was typically a third of that, so a ranking of metals is the calculation's, and may not hold in real contacts. The 25 electron barriers that were calculated at 0.6 eV or less, with 1.5 eV or more for holes, were 0.5 eV too low on average. About a fifth of the library was added after this comparison: most of its magnets, ordered alloys and semimetals, every crystal of over 24 atoms, and those with Pr, Nd or a noble gas. Eleven electron barriers with those metals, seven of them Cr's, were then 0.77 eV off, or 0.43 without Cr on BN, which was 2.2 eV too low. Three more were stopped unfinished.", "properties": {"electron barrier": {"bar": "missed, with an error in a change of substrate of 0.63 eV, against a bar of 0.40 and 1.31 for predicting no change", "least_change_taken_as_resolved": "0.65 eV"}, "hole barrier": {"bar": "missed, with an error in a change of substrate of 0.80 eV, against a bar of 0.40 and 1.71 for predicting no change", "least_change_taken_as_resolved": "0.8 eV"}}, "failed": {"a barrier's change between two metals on one substrate": "an error of 0.44 eV, against a bar of 0.40 and 0.38 for predicting no change", "work of separation": "an error in a change of 1.04 J/m², against a bar of 0.45 and 0.54 for predicting no change"}}, "known_limit": "Against measurements of liquid metals on crystals with a gap, this method's works of separation did worse than predicting no change. They are those of ideal, clean faces, and can be many times the measured ones, above all on diamond, SiC and nitrides. Where our DFT code holds a lanthanide's 4f shell in the core, it uses pslibrary's PAW files with an added f projector. That projector was set by agreement with VASP, so a repeat in VASP isn't wholly independent.", "warnings": ["The 4f electrons of Tb are held in the core, as for a trivalent atom, by pslibrary's PAW files with an added f projector that was set by agreement with VASP.", "Nothing tests how far the two crystals would react in time, or whether this interface could be grown. Other faces, endings or oxygen contents can give very different values."], "caution": "Some of these results are doubtful; see the notes after them.", "substrate": {"formula": "GeSe", "space_group": "Pnma", "lattice_lengths_A": [10.904, 3.785, 4.571], "face": "(001)", "cells_in_the_ending": 1, "outer_planes_before_relaxing": "Ge, Se₂ at 1.8 Å, Ge at 2.3 Å", "on_the_relaxed_bare_face": "each element's outermost atom lies at a depth of 0.0 Å for Ge and 1.2 Å for Se", "hse06_gap_eV": 1.33, "r2scan_rvv10_gap_without_spin_orbit_coupling_eV": 1.04, "spin_orbit_coupling_included": true, "bare_ionisation_energy_eV": 4.86, "bare_electron_affinity_eV": 3.53}, "film": {"formula": "TbMg", "space_group": "Pm-3m", "lattice_lengths_A": [3.788, 3.788, 3.788], "face": "(110)", "cells_in_the_ending": 1, "outer_planes_before_relaxing": "TbMg, TbMg at 2.7 Å", "on_the_relaxed_bare_face": "each element's outermost atom lies at a depth of 0.0 Å for Mg and 0.3 Å for Tb", "note": "The lattice lengths are the unstrained crystal's, and the bare levels the strained film's.", "bare_work_function_eV": 3.69}, "fit": "2 cells of TbMg(110) on 1 of GeSe(001), with [001] along [010], in 41.3 Å² and 60 atoms; the film is strained by +1.8% and −0.1% in the plane and +0.1% along its normal", "values": {"electron_barrier_eV": 1.32, "hole_barrier_eV": 0.01, "work_of_separation_J_per_m2": 2.55, "shortest_distance_across_A": 2.62, "interface_dipole_eV": -1.17}, "standard_errors": {"electron_barrier_eV": 0.2, "hole_barrier_eV": 0.2, "interface_dipole_eV": 0.2}, "definitions": {"electron_barrier_eV": "The substrate's conduction edge less the Fermi level.", "hole_barrier_eV": "The Fermi level less the substrate's valence edge.", "work_of_separation_J_per_m2": "The energy to part the interface into two relaxed slabs, with the film still strained.", "shortest_distance_across_A": "The shortest distance between an atom of the substrate and one of the film.", "interface_dipole_eV": "How far joining raises the film's levels against the substrate's, from where a common vacuum level puts them.", "standard_errors": "Rough allowances for tied endings, a field in a slab, charge in r²SCAN's bands or a semimetal's gap on the k-mesh. They aren't statistical, and leave out the method's own error."}, "search": ["the learned potential PET-MAD, with D3's dispersion, relaxed 32 placings, and has a work of separation of 2.50 J/m² for this one", "GeSe ends, before relaxing and in one cell of its face, in Ge, Se₂ at 1.8 Å, Ge at 2.3 Å", "TbMg ends, before relaxing and in one cell of its face, in TbMg, TbMg at 2.7 Å", "the potential has no spin, and was given Y in place of Tb"], "other_endings": [], "bonding": "shortest distance across 2.62 Å (Mg–Se, the film's atom first); contacts within 1.17 times their covalent radii and 0.7 Å of both atoms' shortest: Mg–Se 4.8 per nm² at 2.62–2.79 Å, Mg–Ge 4.8 per nm² at 2.67 Å, Tb–Se 9.7 per nm² at 2.68–2.77 Å, Tb–Ge 4.8 per nm² at 2.92–3.04 Å", "structure": {"cell_A": [[3.785, 0.0, 0.0], [0.0, 10.904, 0.0], [0.0, 0.0, 50.4]], "symbols": "Ge Se Se Ge Ge Se Se Ge Ge Se Se Ge Ge Se Se Ge Ge Se Se Ge Ge Se Se Ge Ge Se Se Ge Ge Se Se Ge Ge Se Se Ge Ge Se Se Ge Tb Mg Tb Mg Tb Mg Tb Mg Tb Mg Tb Mg Tb Mg Tb Mg Tb Mg Tb Mg", "substrate_atoms": 40, "positions_from_the_learned_potential_A": [[2.84, 0.51, 7.37], [0.95, 1.53, 8.73], [2.84, 9.2, 8.65], [0.94, 4.1, 9.2], [0.94, 9.58, 10.33], [2.84, 3.81, 10.87], [0.95, 7.09, 10.95], [2.84, 1.29, 11.52], [2.84, 6.82, 12.64], [0.95, 1.61, 13.21], [2.84, 9.29, 13.31], [0.95, 4.11, 13.79], [0.95, 9.56, 15.01], [2.84, 3.84, 15.49], [0.95, 7.06, 15.59], [2.84, 1.34, 16.07], [2.84, 6.8, 17.3], [0.95, 1.61, 17.78], [2.84, 9.29, 17.88], [0.95, 4.11, 18.36], [0.95, 9.56, 19.58], [2.84, 3.84, 20.06], [0.95, 7.06, 20.17], [2.84, 1.34, 20.64], [2.84, 6.8, 21.87], [0.95, 1.61, 22.35], [2.84, 9.29, 22.45], [0.95, 4.11, 22.93], [0.95, 9.56, 24.15], [2.84, 3.84, 24.63], [0.95, 7.04, 24.79], [2.84, 1.36, 25.27], [2.84, 6.87, 26.49], [0.95, 1.75, 26.95], [2.84, 9.41, 26.74], [2.83, 3.72, 29.48], [0.95, 10.36, 28.2], [2.84, 1.18, 30.23], [2.84, 8.45, 30.3], [0.93, 4.72, 30.84], [0.94, 2.05, 42.85], [2.83, 10.23, 43.03], [0.94, 10.24, 40.35], [2.83, 2.06, 40.25], [0.94, 2.06, 37.62], [2.83, 10.24, 37.62], [0.94, 10.23, 34.95], [2.84, 2.09, 34.84], [0.95, 2.04, 32.02], [2.84, 10.19, 32.23], [0.94, 7.5, 42.85], [2.83, 4.78, 43.03], [0.94, 4.79, 40.35], [2.83, 7.52, 40.25], [0.94, 7.51, 37.62], [2.83, 4.79, 37.62], [0.94, 4.78, 35.08], [2.84, 7.47, 34.78], [0.94, 7.41, 31.87], [2.83, 4.7, 32.64]], "relaxed_positions_A": [[2.84, 0.51, 7.37], [0.95, 1.53, 8.73], [2.84, 9.2, 8.65], [0.94, 4.1, 9.2], [0.94, 9.58, 10.33], [2.84, 3.81, 10.87], [0.95, 7.09, 10.95], [2.84, 1.29, 11.52], [2.84, 6.82, 12.64], [0.95, 1.61, 13.21], [2.84, 9.29, 13.31], [0.95, 4.11, 13.79], [0.95, 9.56, 15.01], [2.84, 3.84, 15.49], [0.95, 7.06, 15.59], [2.84, 1.34, 16.07], [2.84, 6.8, 17.3], [0.95, 1.61, 17.78], [2.84, 9.29, 17.88], [0.95, 4.11, 18.36], [0.95, 9.56, 19.58], [2.84, 3.84, 20.06], [0.95, 7.06, 20.17], [2.84, 1.34, 20.64], [2.84, 6.8, 21.87], [0.95, 1.61, 22.35], [2.84, 9.29, 22.45], [0.95, 4.11, 22.93], [0.95, 9.56, 24.15], [2.84, 3.84, 24.63], [0.95, 7.03, 24.76], [2.84, 1.36, 25.23], [2.84, 6.88, 26.48], [0.95, 1.75, 26.92], [2.84, 9.44, 26.67], [2.84, 3.63, 29.62], [0.95, 10.36, 28.14], [2.84, 1.17, 30.26], [2.84, 8.44, 30.3], [0.94, 4.75, 30.74], [0.94, 2.0, 42.93], [2.83, 10.18, 43.1], [0.94, 10.19, 40.42], [2.84, 2.01, 40.33], [0.94, 2.01, 37.7], [2.84, 10.19, 37.7], [0.94, 10.2, 35.02], [2.84, 2.05, 34.89], [0.94, 2.02, 32.09], [2.84, 10.16, 32.28], [0.94, 7.46, 42.93], [2.83, 4.73, 43.1], [0.94, 4.74, 40.42], [2.84, 7.47, 40.33], [0.94, 7.46, 37.7], [2.84, 4.74, 37.7], [0.94, 4.71, 35.12], [2.84, 7.45, 34.81], [0.94, 7.42, 31.9], [2.84, 4.68, 32.62]], "largest_force_eV_per_A": 0.05}, "notes_on_the_results": {"warnings": ["The Fermi level has reached r²SCAN's own valence band, whose carriers hold it back, so the barriers are less sure. The edges are read just behind the relaxed atoms.", "The joined cell has rearranged, moving an atom of Ge in GeSe by 2.9 Å, and another search could end elsewhere.", "The crystals have begun to react or mix, and the values include that. These atoms have lost at least half of their shortest bonds to their own crystal, and are bonded to the other: 1 Ge of GeSe (from Se to Tb), 1 Se of GeSe (from Ge to Mg) and 1 Ge of GeSe (from Se to Mg).", "The calculated cell of GeSe differs in shape from its measured one by over 5%, so the fit and the strains may not be the real crystal's."]}, "run_times": ["structure search with the learned potential PET-MAD and D3 (60 atoms): 123 s on 16 vCPUs (AMD EPYC).", "r²SCAN+rVV10 potentials and edges of a bulk crystal in our DFT code (8 atoms): 7 s on 16 vCPUs (AMD EPYC).", "HSE06 band edges of a bulk crystal in our DFT code (8 atoms): 10 s on 16 vCPUs (AMD EPYC).", "r²SCAN+rVV10 relaxation of a slab in our DFT code, 3 runs (20 to 60 atoms): 37 to 335 s each on 16 vCPUs (Intel Xeon).", "r²SCAN+rVV10 single point of a slab in our DFT code, 3 runs (20 to 60 atoms): 30 to 347 s each on 16 vCPUs (Intel Xeon)."]}